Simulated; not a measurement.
{"material": "amorphous SiO₂/largely crystalline HfO₂ with an oxide layer of 75% Al and 25% Ti", "family": "dipole layers between amorphous silica and largely crystalline hafnia", "design": {"dopant": "Al", "codopant": "Ti", "share": 25}, "added_cations_1e14_per_cm2": {"Al": 5.44, "Ti": 1.81}, "method": "Learned potentials made this structure. NEP89 quenched the two films, and PET-MAD relaxed them, and then, with every mass set to 25 u, melted the middle of the stack at 5000 K, held it at 3200 K for 4.5 ps, cooled it to 1400 K in 9 ps and then to 100 K, and relaxed it. r²SCAN at 500 eV (PAW, Γ point, dipole correction) then relaxed it for up to 12 steps, towards 0.12 eV/Å. Atoms tagged 0 stayed where the potentials put them, and those tagged 2 moved as one body. The undoped stacks' and crystalline oxides' values were calculated beforehand in the DFT code, with the same PAW files. A threshold shift is the vacuum step of a blank, which is the same stack with a layer of HfO₂, less this stack's.", "check_against_measurements": "This method missed its check: for six elements, differences between mean shifts were 0.32 V off, where 0.25 was allowed and predicting no change gives 0.44. That supports a large change's direction, and not its size. The other quantities are unchecked. Measured with Al alone, in other stacks: +40 mV for each 10¹⁴/cm² (Suarez-Segovia et al., IEEE Electron Device Letters), and +0.12 V for 0.56 nm of its oxide (Zheng et al., IEEE Transactions on Electron Devices, 2022). Measured with Ti alone, in other stacks: about +0.25 V for 1 nm of its oxide (Maeng et al., Applied Physics Letters 96, 082905, 2010).", "limits": "There is no silicon channel, gate metal or fixed charge, and the layer was put at the interface by hand. The potentials have no explicit long-range electrostatics. PET-MAD's energies favour large dipoles more than r²SCAN's do, so it probably exaggerates differences between layers. The slab's free faces can set its gap. The melt's height is fixed by an assumed volume for each oxide, which the added thickness mostly repeats.", "note": "This is one small glass. Its step scatters from glass to glass by 0.6 to 1.2 V, depending on the layer, so only the mean of many is a prediction. A state's shares are as the DFT code divides it among the atoms, and another division would give other shares.", "zero_of_the_shifts": "The blank only adds HfO₂ to HfO₂, which should shift nothing, yet its vacuum step lies 0.26 ± 0.05 V from that of the stack with no layer, for an unknown cause. So the zero of these shifts is unsure by about that much, and those from the blank were mostly more negative than the measured ones.", "threshold_shift_of_all_cells_V": {"mean": 0.167, "standard_error": 0.069, "cells": 128, "mean_from_the_stack_with_no_layer": 0.431}, "r2SCAN": {"vacuum_step_hafnia_less_silica_eV": -1.823, "slab_gap_eV": 3.599, "highest_filled_state_shares": {"Si": 0.0, "O": 0.95, "Hf": 0.03, "Al": 0.01, "Ti": 0.01}, "lowest_empty_state_shares": {"Si": 0.0, "O": 0.2, "Hf": 0.07, "Al": 0.0, "Ti": 0.73}, "threshold_shift_V": 0.575, "largest_force_left_eV_per_angstrom": 0.091, "dopants": {"Al": {"effective_coordination_number": 4.26, "oxygen_bond_angstrom": 1.805, "share_of_its_oxygens_on_Si": 0.33, "share_of_its_oxygens_on_Hf": 0.56}, "Ti": {"effective_coordination_number": 4.18, "oxygen_bond_angstrom": 1.863, "share_of_its_oxygens_on_Si": 0.3, "share_of_its_oxygens_on_Hf": 0.7}}, "Si_O_Si_bridges": 43, "oxygens_on_one_Si": 10, "O_O_bonds": 0}, "structure_from_the_learned_potentials": {"cell_angstrom": [10.5, 10.5, 29.0], "elements": "Si O O O O O O Si O Si O O Si O Si Si O O O O O O O Si O Si Si Si O Si O O Si O Si O O O Si Si O O O O O O Si Si O O O O O O Si Si O O O O O Si Si O O O O Si O Si O Si Hf O O Hf O O Hf Hf Hf O O Hf O O Hf O O O O O O Hf Hf O O Hf O O O O O O O O Hf O O Hf O O Hf Hf O O Hf O O O O O O Hf O Hf O O O Hf O O O Hf Hf Hf Hf O O O O O Hf Hf O O O Al O O O Al Al O O O Ti Ti O O Al Al O O Al", "tags": "111010101010111010011001010101100011111010010110000111001101001101000001211112221112221121212212111211121112221221221211222121111212212121212222111111111111111111111", "positions_angstrom": [[8.772, 3.291, 14.53], [2.621, 8.089, 12.352], [2.474, 4.613, 15.344], [4.388, 4.452, 6.327], [6.445, 2.559, 12.387], [7.135, 4.186, 6.26], [1.275, 1.425, 11.7], [8.097, 5.47, 6.635], [7.99, 4.357, 10.599], [2.338, 1.19, 6.071], [6.537, 1.502, 10.034], [5.652, 2.505, 7.704], [5.62, 7.689, 9.864], [6.267, 9.088, 10.342], [9.193, 4.681, 11.699], [0.326, 8.301, 8.696], [0.119, 8.56, 12.219], [5.387, 7.601, 8.305], [7.51, 8.94, 7.238], [7.212, 0.155, 12.213], [3.855, 6.548, 14.084], [2.685, 3.723, 8.039], [7.8, 0.941, 7.829], [0.084, 2.274, 10.912], [9.202, 10.196, 5.683], [7.376, 1.558, 11.437], [0.176, 9.542, 6.014], [5.004, 2.615, 13.181], [9.549, 5.746, 5.934], [2.865, 1.175, 11.334], [9.602, 6.209, 11.478], [5.148, 8.707, 6.043], [6.307, 1.23, 8.476], [0.181, 9.492, 7.628], [2.821, 8.569, 10.772], [8.796, 1.686, 14.334], [9.607, 8.233, 9.763], [4.109, 7.621, 10.458], [7.321, 5.244, 9.399], [5.132, 10.328, 6.299], [8.745, 4.244, 13.198], [1.743, 5.409, 6.099], [5.978, 4.854, 8.541], [4.391, 4.121, 13.316], [0.517, 6.892, 7.906], [3.278, 2.003, 9.979], [3.892, 5.05, 14.568], [0.481, 6.482, 6.332], [0.49, 7.967, 5.546], [2.345, 2.781, 5.614], [3.814, 0.568, 5.754], [3.172, 10.133, 10.965], [1.681, 8.427, 9.647], [9.008, 1.747, 11.125], [2.765, 4.144, 6.469], [6.256, 7.944, 6.974], [6.738, 6.545, 10.203], [5.688, 8.497, 12.813], [8.501, 5.274, 8.211], [3.884, 1.669, 12.471], [6.557, 0.323, 5.636], [7.849, 10.387, 6.567], [6.806, 9.136, 11.883], [1.591, 8.788, 14.899], [1.267, 0.123, 5.442], [0.732, 2.386, 9.422], [5.297, 0.058, 7.925], [2.272, 2.344, 8.784], [1.971, 1.234, 7.655], [5.749, 4.013, 7.15], [7.004, 6.656, 6.355], [9.502, 7.824, 11.36], [9.993, 2.216, 23.123], [9.268, 1.594, 16.921], [9.966, 3.479, 19.24], [0.49, 5.425, 19.424], [9.496, 8.85, 18.693], [3.595, 3.965, 23.55], [2.153, 7.463, 22.028], [4.744, 5.713, 23.116], [3.214, 4.169, 17.247], [10.248, 3.555, 15.357], [7.343, 0.656, 19.897], [9.991, 5.715, 23.132], [5.993, 5.714, 21.531], [6.035, 0.463, 23.497], [1.182, 2.205, 19.395], [6.769, 1.908, 17.796], [8.844, 7.466, 23.558], [4.797, 0.245, 19.446], [8.847, 0.472, 23.558], [2.047, 0.471, 19.929], [8.844, 3.964, 23.553], [4.742, 9.21, 23.122], [0.691, 9.417, 19.38], [0.743, 9.208, 21.546], [1.758, 9.097, 17.638], [8.615, 1.971, 18.786], [2.045, 3.972, 19.906], [0.786, 3.967, 23.496], [4.629, 7.736, 19.447], [1.64, 7.434, 19.803], [4.137, 5.493, 18.488], [3.271, 9.212, 21.734], [6.92, 5.96, 17.66], [3.972, 8.178, 16.743], [3.066, 7.331, 18.26], [8.522, 2.216, 21.734], [0.787, 0.465, 23.496], [7.408, 7.465, 22.025], [1.56, 2.767, 17.43], [3.595, 7.463, 23.549], [9.994, 9.214, 23.133], [5.976, 5.831, 19.406], [8.522, 9.217, 21.747], [3.267, 5.714, 21.733], [8.644, 7.541, 17.454], [0.75, 2.214, 21.541], [6.769, 3.912, 19.818], [0.026, 7.477, 16.566], [0.741, 5.718, 21.544], [3.274, 2.212, 21.74], [6.036, 3.97, 23.497], [5.581, 2.015, 19.437], [3.596, 0.461, 23.553], [6.04, 9.207, 19.419], [8.775, 5.905, 15.904], [10.154, 0.813, 19.285], [4.385, 2.677, 17.888], [7.409, 0.466, 22.03], [9.422, 6.17, 18.708], [8.52, 5.716, 21.743], [6.035, 7.46, 23.492], [0.34, 5.674, 15.7], [7.406, 3.966, 22.024], [5.686, 8.877, 15.819], [4.742, 2.213, 23.129], [1.665, 5.643, 17.679], [5.996, 2.22, 21.546], [7.156, 7.432, 19.942], [0.785, 7.466, 23.506], [5.996, 9.209, 21.539], [2.157, 3.963, 22.024], [2.158, 0.462, 22.026], [8.101, 8.222, 12.009], [1.144, 0.454, 15.975], [9.144, 9.478, 15.905], [8.437, 0.544, 15.636], [7.452, 3.752, 15.362], [6.69, 0.226, 15.676], [6.498, 7.172, 15.266], [1.169, 7.931, 13.423], [0.415, 2.033, 16.248], [5.057, 2.153, 14.74], [4.206, 0.257, 16.605], [4.086, 9.363, 14.568], [5.419, 1.505, 16.361], [6.938, 5.492, 15.896], [0.022, 3.801, 11.429], [4.857, 4.815, 15.903], [2.864, 9.685, 15.911], [4.116, 8.083, 13.367], [0.682, 6.363, 13.991], [6.772, 8.784, 17.591], [0.376, 9.219, 16.14]]}, "structure_after_r2SCAN": {"cell_angstrom": [10.5, 10.5, 29.0], "elements": "Si O O O O O O Si O Si O O Si O Si Si O O O O O O O Si O Si Si Si O Si O O Si O Si O O O Si Si O O O O O O Si Si O O O O O O Si Si O O O O O Si Si O O O O Si O Si O Si Hf O O Hf O O Hf Hf Hf O O Hf O O Hf O O O O O O Hf Hf O O Hf O O O O O O O O Hf O O Hf O O Hf Hf O O Hf O O O O O O Hf O Hf O O O Hf O O O Hf Hf Hf Hf O O O O O Hf Hf O O O Al O O O Al Al O O O Ti Ti O O Al Al O O Al", "tags": "111010101010111010011001010101100011111010010110000111001101001101000001211112221112221121212212111211121112221221221211222121111212212121212222111111111111111111111", "positions_angstrom": [[8.885, 3.369, 14.503], [2.674, 8.132, 12.326], [2.604, 4.655, 15.287], [4.388, 4.452, 6.327], [6.506, 2.59, 12.368], [7.135, 4.186, 6.26], [1.315, 1.469, 11.714], [8.097, 5.47, 6.635], [8.021, 4.382, 10.599], [2.338, 1.19, 6.071], [6.552, 1.514, 10.031], [5.652, 2.505, 7.704], [5.653, 7.71, 9.855], [6.354, 9.101, 10.292], [9.235, 4.721, 11.677], [0.326, 8.301, 8.696], [0.166, 8.592, 12.215], [5.387, 7.601, 8.305], [7.51, 8.94, 7.238], [7.26, 0.171, 12.192], [3.954, 6.622, 14.048], [2.685, 3.723, 8.039], [7.8, 0.941, 7.829], [0.112, 2.292, 10.915], [9.202, 10.196, 5.683], [7.414, 1.578, 11.419], [0.176, 9.542, 6.014], [5.063, 2.669, 13.139], [9.549, 5.746, 5.934], [2.897, 1.219, 11.328], [9.673, 6.238, 11.444], [5.148, 8.707, 6.043], [6.307, 1.23, 8.476], [0.181, 9.492, 7.628], [2.845, 8.612, 10.746], [8.917, 1.772, 14.259], [9.621, 8.264, 9.769], [4.146, 7.686, 10.445], [7.325, 5.248, 9.397], [5.132, 10.328, 6.299], [8.797, 4.339, 13.192], [1.743, 5.409, 6.099], [5.978, 4.854, 8.541], [4.493, 4.192, 13.256], [0.517, 6.892, 7.906], [3.295, 2.03, 9.967], [4.009, 5.12, 14.511], [0.481, 6.482, 6.332], [0.49, 7.967, 5.546], [2.345, 2.781, 5.614], [3.814, 0.568, 5.754], [3.188, 10.177, 10.952], [1.696, 8.443, 9.634], [9.039, 1.77, 11.109], [2.765, 4.144, 6.469], [6.256, 7.944, 6.974], [6.739, 6.544, 10.206], [5.742, 8.511, 12.744], [8.501, 5.274, 8.211], [3.931, 1.725, 12.451], [6.557, 0.323, 5.636], [7.849, 10.387, 6.567], [6.871, 9.155, 11.838], [1.72, 8.852, 14.845], [1.267, 0.123, 5.442], [0.742, 2.391, 9.424], [5.297, 0.058, 7.925], [2.272, 2.344, 8.784], [1.971, 1.234, 7.655], [5.749, 4.013, 7.15], [7.004, 6.656, 6.355], [9.552, 7.849, 11.359], [10.129, 2.328, 23.052], [9.426, 1.671, 16.835], [10.121, 3.583, 19.146], [0.636, 5.526, 19.354], [9.632, 8.959, 18.627], [3.731, 4.077, 23.479], [2.289, 7.575, 21.957], [4.88, 5.825, 23.045], [3.368, 4.257, 17.185], [10.371, 3.63, 15.302], [7.499, 0.771, 19.825], [10.127, 5.827, 23.061], [6.129, 5.826, 21.46], [6.171, 0.575, 23.426], [1.33, 2.303, 19.316], [6.921, 1.986, 17.713], [8.98, 7.578, 23.487], [4.957, 0.37, 19.388], [8.983, 0.584, 23.487], [2.187, 0.573, 19.859], [8.98, 4.076, 23.482], [4.878, 9.322, 23.051], [0.834, 9.514, 19.311], [0.879, 9.32, 21.475], [1.885, 9.185, 17.569], [8.773, 2.065, 18.696], [2.194, 4.068, 19.832], [0.922, 4.078, 23.425], [4.768, 7.854, 19.373], [1.786, 7.538, 19.737], [4.278, 5.599, 18.425], [3.407, 9.324, 21.663], [7.044, 6.073, 17.594], [4.103, 8.26, 16.666], [3.217, 7.426, 18.194], [8.658, 2.328, 21.663], [0.923, 0.577, 23.425], [7.544, 7.577, 21.954], [1.705, 2.853, 17.351], [3.731, 7.575, 23.478], [10.13, 9.326, 23.062], [6.111, 5.948, 19.332], [8.657, 9.329, 21.676], [3.403, 5.826, 21.662], [8.784, 7.644, 17.403], [0.886, 2.326, 21.47], [6.915, 4.027, 19.75], [0.153, 7.564, 16.507], [0.877, 5.83, 21.474], [3.41, 2.324, 21.669], [6.172, 4.082, 23.426], [5.745, 2.133, 19.362], [3.732, 0.573, 23.482], [6.179, 9.323, 19.343], [8.91, 5.971, 15.868], [10.306, 0.909, 19.2], [4.537, 2.776, 17.827], [7.545, 0.578, 21.959], [9.57, 6.271, 18.646], [8.656, 5.828, 21.672], [6.171, 7.572, 23.421], [0.476, 5.751, 15.674], [7.542, 4.078, 21.954], [5.825, 8.96, 15.73], [4.878, 2.325, 23.058], [1.802, 5.739, 17.608], [6.132, 2.332, 21.475], [7.294, 7.548, 19.867], [0.921, 7.578, 23.435], [6.132, 9.321, 21.468], [2.293, 4.075, 21.953], [2.294, 0.574, 21.954], [8.155, 8.237, 12.016], [1.305, 0.535, 15.903], [9.283, 9.567, 15.841], [8.575, 0.627, 15.554], [7.574, 3.802, 15.369], [6.827, 0.31, 15.591], [6.651, 7.259, 15.194], [1.245, 7.982, 13.399], [0.575, 2.116, 16.163], [5.128, 2.23, 14.702], [4.356, 0.319, 16.579], [4.209, 9.458, 14.5], [5.556, 1.576, 16.307], [7.088, 5.578, 15.835], [0.051, 3.819, 11.427], [4.986, 4.912, 15.84], [3.004, 9.762, 15.856], [4.175, 8.155, 13.322], [0.793, 6.407, 13.957], [6.888, 8.882, 17.514], [0.514, 9.306, 16.082]]}, "run_times": ["melt and quench of 2 cells with the learned potential PET-MAD, 64 runs (165 atoms): 2,324 to 6,083 s each on 4 vCPUs (AMD EPYC, Intel Xeon).", "r²SCAN relaxation, 128 runs (165 atoms): 109 to 715 s each on 16 vCPUs (AMD EPYC, Intel Xeon).", "HSE06 single point, 4 runs (165 atoms): 461 to 932 s each on 16 vCPUs (AMD EPYC, Intel Xeon)."]}